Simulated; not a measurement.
{"formula": "IrSe2", "space_group": "Pnma", "property": "a calculation that gave no result", "of": "the gap's shift by zero-point motion and by warming, and its slope", "method": {"name": "the gap with temperature, starting from the crystal as relaxed in r²SCAN", "program": "Our DFT code; VASP 6.6.1", "settings": {"functional": "r2SCAN"}, "in_general": "Second-order perturbation theory (Allen, Heine and Cardona, non-adiabatic) shifts the ground state's band edges by PBEsol's or r²SCAN's harmonic phonons, corrected for long polar waves. Thermal expansion comes from a learned potential, which relaxes the crystal itself, and its effect from the ground state's method. Anharmonicity, spin–orbit coupling and excitons are omitted. PBE's zero-point shifts mostly lie within 25% of measured ones (Miglio and others, 2020), and slopes are usually too gentle. A run that names no functional takes r²SCAN where the tool allows that for the crystal, and otherwise PBEsol. In our tests on 15 crystals, r²SCAN's zero-point shifts were 40% over measured ones at the median. PBEsol's shifts are ABINIT's or Quantum ESPRESSO 7.5's, with our own pseudopotentials. r²SCAN's are VASP's, from displaced supercells. Our scripts join the sums and work out α, the expansion, supercells' force constants and, outside ABINIT, the longest waves."}, "notes": ["Its times may leave out other runs that it had begun."], "structure": {"cell": {"a": 21.147, "b": 3.762, "c": 5.98}, "sites": [["Ir", "4c", 0.0764, 0.25, 0.0692], ["Ir", "4c", 0.3048, 0.25, 0.057], ["Se", "4c", 0.1223, 0.25, 0.4501], ["Se", "4c", 0.2617, 0.25, 0.6814], ["Se", "4c", 0.3614, 0.25, 0.4264], ["Se", "4c", 0.491, 0.25, 0.7236]], "relaxed_in": "r²SCAN", "starting_structure": "a measured one from the Crystallography Open Database"}, "notes_on_the_results": {"notes": ["It was stopped before it finished."]}, "run_times": {"this_calculation": ["Our DFT code, r²SCAN DFPT permittivity and Born charges with their ground state (24 atoms, 80 k-points, further k-points of its own for the field's response): 2.9 min on 16 vCPUs (AMD EPYC)."]}}